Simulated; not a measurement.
{"formula": "Tl2TeI6", "space_group": "P2_1/c", "property": "relaxed structure and ground state", "method": {"name": "BEEF-vdW", "program": "VASP 6.6.1", "in_general": "The crystal is relaxed with density functional theory in VASP, a plane-wave PAW code, using BEEF-vdW, a nonlocal van der Waals functional that was trained on molecules, solids and surfaces, with spin. DFT starts from a learned potential's guess (PET-MAD or PET-OMat) where that lies near the starting structure, and from the starting structure too where the guess goes far. A few collinear magnetic orders are tried wherever a moment survives, and the relaxation keeps the starting symmetry unless such an order lowers it. All this is at 0 K, for perfectly ordered crystals, without zero-point energy, spin–orbit coupling or a Hubbard U. VASP gives the energies, forces and stresses, and our own optimiser moves the atoms and the cell, with the stress corrected for the finite cutoff.", "caveats": ["Spin–orbit coupling, which is left out, may narrow this gap. In our tests on 202 insulators with thallium, pooled over methods from PBE and r²SCAN to hybrids and G₀W₀, it took 0.15 eV off the gap in the median, and up to 1.0."]}, "structure": {"cell": {"a": 8.193, "b": 8.746, "c": 14.224, "beta": 124.49}, "sites": [["Tl", "4e", 0.2816, 0.0917, 0.7548], ["Te", "2a", 0, 0, 0], ["I", "4e", 0.1561, 0.011, 0.2486], ["I", "4e", 0.2279, 0.7094, 0.0412], ["I", "4e", 0.3456, 0.1889, 0.0467]], "relaxed_in": "BEEF-vdW", "starting_structure": "a measured one from the Crystallography Open Database", "before_relaxation": {"space_group": "P2_1/c", "cell": {"a": 7.765, "b": 8.174, "c": 13.756, "beta": 124.2}, "sites": [["Tl", "4e", 0.2902, 0.0815, 0.7551], ["Te", "2a", 0, 0, 0], ["I", "4e", 0.1817, 0.0024, 0.2526], ["I", "4e", 0.2366, 0.7084, 0.025], ["I", "4e", 0.3555, 0.1926, 0.0439]]}}, "values": {"volume_Å3_per_atom": 46.67, "density_g_per_cm3": 5.13, "formation_energy_eV_per_atom": -0.423, "band_gap_eV": 1.72, "least_direct_gap_eV": 1.81, "magnetic_order": "none"}, "measured": ["Measured at an unlisted temperature: a = 7.765 Å, b = 8.174 Å, c = 13.756 Å and β = 124.20° (Journal of Alloys and Compounds 367, 115, 2004; COD 1533514). The relaxed volume is 16.3% larger. In the measured cell, the relaxed fractional coordinates put every atom within 0.27 Å of its measured place."], "notes_on_the_results": {"notes": ["Relaxed Tl₂TeI₆: space group P2_1/c, 18 atoms in the primitive cell, 46.67 Å³ per atom, 5.13 g/cm³", "Neighbours: Tl has 8 I at 3.61 to 4.04 Å [1 more I at 4.72 Å]. Te has 6 I at 3.01 Å [TeI₆ octahedron]. I1 has 1 Te at 3.01 Å and 2 Tl at 3.61 and 3.67 Å. I2 has 1 Te at 3.01 Å and 3 Tl (1 at 3.79, 1 at 3.85 and 1 at 4.04 Å). I3 has 1 Te at 3.01 Å and 3 Tl (1 at 3.68, 1 at 3.81 and 1 at 3.97 Å).", "DFT ends in this structure both from the starting structure and from a learned potential's guess.", "Formation energy: −0.423 eV per atom, from hcp Tl (space group P6_3/mmc), trigonal Te (space group P3_121) and solid I₂ (space group Cmce).", "Magnetism: no moments survive from a start with parallel spins.", "Band gap (BEEF-vdW): 1.72 eV, indirect, from a point near k = (0.05, 0.2, −0.17) to the zone-boundary point k = (0.5, 0, 0). The least direct gap is 1.81 eV, at the zone-boundary point k = (0.5, 0, 0). Spin–orbit coupling, which is left out, may narrow this gap. In our tests on 202 insulators with thallium, pooled over methods from PBE and r²SCAN to hybrids and G₀W₀, it took 0.15 eV off the gap in the median, and up to 1.0. Here k is in the reciprocal axes of the conventional cell."]}, "run_times": {"this_calculation": ["VASP, BEEF-vdW single point, 2 runs (18 atoms, 8 k-points, spin-polarised, light settings): 2.9 to 3.7 min each on 32 vCPUs (AMD EPYC).", "The learned potential PET-OMat, finite-difference Hessian to precondition DFT's relaxation, 4 runs (18 atoms): 7 to 9 s each on 4 vCPUs (AMD EPYC), summing to 33 s.", "VASP, BEEF-vdW relaxation, 4 runs (18 atoms): from 3.6 min (4 k-points, 3 steps) to 8.2 min (4 k-points, 7 steps) on 32 vCPUs (AMD EPYC), summing to 26 min.", "VASP, BEEF-vdW single point with band energies (18 atoms, 12 k-points, bands at 99 k-points): 8.0 min on 32 vCPUs (AMD EPYC).", "Together these used 22 vCPU-hours."]}}